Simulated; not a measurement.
{"formula": "ScBe5", "space_group": "P6/mmm", "property": "phonon spectrum", "method": {"name": "harmonic phonons by finite displacements in r²SCAN", "program": "The DFT code for the forces and phonopy 4.13 for the interpolation, with our own scripts for the force constants and sums", "known_error": "In our tests on crystals that r²SCAN makes metals without moments, the entropy at 298 K was typically 2% from the measured one and at worst 13% too low (13 crystals), the highest optical frequency at Γ, without any longitudinal shift, typically 4% and at worst 14% (14), and the zone's boundary wasn't tested."}, "notes": ["The force constants are from frozen waves at 12 distinct wavevectors, on a superlattice that is at least 14 Å across.", "The electrons are smeared by 0.15 eV, which weakens any anomaly that comes from the Fermi surface.", "The sums over the modes are given whether or not the crystal survives to each temperature, and leave out anharmonicity, thermal expansion and the electrons' part.", "The k-points can move a metal's low modes far: in our tests a denser mesh raised one by half in one metal, and made a large imaginary one real in another.", "An instability that the Fermi surface causes between the calculated wavevectors could be missed, as could a weak one to a uniform strain.", "The Debye temperature is that of a Debye spectrum with the same mean frequency, and can lie far from the usual one, which rests on the sound waves.", "The dispersion's lines are in the reciprocal axes of the conventional cell, and run from Γ up to the wave that doubles the primitive cell. A point with * is interpolated, which is least sure for the lowest branches, and can make a real mode imaginary."], "values": {"has_imaginary_modes": false, "highest_frequency_cm-1": 710, "optical_frequencies_at_gamma_cm-1": [266, 375, 375, 416, 472, 472, 484, 484, 551, 551, 551, 610, 610, 625, 702], "frequencies_at_zone_boundary_cm-1": {"M": [156, 177, 253, 309, 330, 399, 404, 418, 436, 461, 471, 473, 543, 562, 585, 597, 648, 676], "L": [162, 204, 269, 381, 386, 400, 404, 424, 426, 426, 473, 498, 508, 590, 624, 627, 641, 684], "A": [195, 236, 236, 367, 367, 392, 392, 425, 516, 516, 517, 524, 538, 541, 541, 617, 617, 710]}, "dispersion_cm-1": {"(ζ, 0, 0)": {"ζ = 0": [0, 0, 0, 266, 375, 375, 416, 472, 472, 484, 484, 551, 551, 551, 610, 610, 625, 702], "ζ = 1/8*": [63, 79, 102, 265, 367, 367, 417, 474, 474, 481, 484, 512, 553, 586, 608, 608, 622, 699], "ζ = 1/4": [115, 140, 183, 272, 349, 362, 415, 466, 470, 472, 478, 486, 557, 592, 600, 615, 616, 693], "ζ = 3/8*": [146, 170, 235, 293, 335, 380, 408, 436, 448, 462, 475, 481, 560, 561, 590, 605, 637, 683], "ζ = 1/2": [156, 177, 253, 309, 330, 399, 404, 418, 436, 461, 471, 473, 543, 562, 585, 597, 648, 676]}, "(ζ, ζ, 0)": {"ζ = 0": [0, 0, 0, 266, 375, 375, 416, 472, 472, 484, 484, 551, 551, 551, 610, 610, 625, 702], "ζ = 1/6*": [133, 153, 197, 279, 350, 363, 413, 459, 460, 461, 483, 486, 558, 590, 592, 614, 622, 690], "ζ = 1/4": [175, 179, 222, 319, 366, 375, 411, 413, 430, 443, 484, 487, 564, 570, 576, 598, 646, 678], "ζ = 1/3*": [178, 210, 210, 366, 366, 385, 385, 403, 404, 452, 486, 486, 565, 570, 570, 584, 663, 663], "ζ = 1/2": [156, 177, 253, 309, 330, 399, 404, 418, 436, 461, 471, 473, 543, 562, 585, 597, 648, 676]}, "(0, 0, ζ)": {"ζ = 0": [0, 0, 0, 266, 375, 375, 416, 472, 472, 484, 484, 551, 551, 551, 610, 610, 625, 702], "ζ = 1/8*": [89, 89, 118, 286, 374, 374, 417, 452, 452, 484, 484, 545, 567, 567, 602, 602, 645, 692], "ζ = 1/4": [165, 165, 184, 350, 371, 371, 420, 421, 421, 489, 489, 538, 583, 583, 592, 592, 660, 679], "ζ = 3/8*": [197, 217, 217, 368, 368, 399, 399, 423, 439, 502, 502, 529, 559, 559, 604, 610, 610, 702], "ζ = 1/2": [195, 236, 236, 367, 367, 392, 392, 425, 516, 516, 517, 524, 538, 541, 541, 617, 617, 710]}}, "density_of_states": {"bin_width_cm-1": 40, "percent_of_modes": [0, 0, 0, 2, 8, 5, 2, 1, 3, 11, 16, 9, 11, 6, 11, 7, 7, 3]}, "mean_frequency_cm-1": 447, "mean_frequency_by_element_cm-1": {"Sc": 231, "Be": 490}, "debye_temperature_of_the_mean_frequency_K": 857, "widest_gap_cm-1": 0, "zero_point_energy_meV_per_atom": 83.1, "vibrational_free_energy_meV_per_atom": {"50 K": 83, "100 K": 83, "200 K": 79, "298 K": 69, "600 K": 8, "1000 K": -128}, "vibrational_entropy_J_per_K_mol_atoms": {"50 K": 0.2, "100 K": 1.4, "200 K": 6.4, "298 K": 12.2, "600 K": 26.3, "1000 K": 38.2}, "isochoric_heat_capacity_J_per_K_mol_atoms": {"50 K": 0.6, "100 K": 3.6, "200 K": 11.7, "298 K": 17.0, "600 K": 22.5, "1000 K": 24.0}, "isochoric_specific_heat_at_298_K_J_per_g_K": 1.13, "mean_on_site_force_constant_N_per_m": {"Sc": 164, "Be": 135}, "rms_displacement_along_one_axis_at_298_K_Å": {"Sc": 0.067, "Be": 0.077}, "rms_displacement_along_one_axis_at_0_K_Å": {"Sc": 0.043, "Be": 0.064}, "rms_displacement_by_axis_at_298_K_Å": {"Sc": {"c": 0.072, "perpendicular to c": 0.065}, "Be": {"c": 0.071, "perpendicular to c": 0.08}}}, "structure": {"cell": {"a": 4.533, "c": 3.508}, "sites": [["Sc", "1a", 0, 0, 0], ["Be", "2c", "1/3", "2/3", 0], ["Be", "3g", 0.5, 0, 0.5]], "relaxed_in": "r²SCAN", "starting_structure": "a calculated one from the Materials Project"}, "ground_state": {"method": "r²SCAN", "program": "dft", "energy_above_hull_meV_per_atom": 0, "magnetic_order": "none"}, "notes_on_the_results": {"notes": ["The zone's boundary is listed only where a wave doubles the cell. The softest mode there has 74% of its kinetic energy on Sc and 26% on Be, and moves the atoms mostly perpendicular to c. Sc moves furthest.", "The spectrum has no gap wider than 6 cm⁻¹."]}, "run_times": {"this_property": ["r²SCAN single point (6 atoms, 2,304 k-points): 11 s on 4 vCPUs (Intel Xeon).", "r²SCAN single point, 43 runs: from 16 s (12 atoms, 1,152 k-points) to 83 s (24 atoms, 576 k-points) on 16 vCPUs, summing to 33 min.", "phonopy, phonon spectrum and thermal properties from given force constants (6 atoms): 1 s on 4 vCPUs (AMD EPYC).", "phonopy, phonon density of states from given force constants (6 atoms): 1 s on 4 vCPUs (AMD EPYC).", "phonopy, phonon dispersion from given force constants (6 atoms): 1 s on 4 vCPUs (AMD EPYC).", "Together these used 8.8 vCPU-hours."]}}